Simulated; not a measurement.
{"formula": "Sc4IrZn3", "space_group": "P4/mmm", "property": "orbital make-up of the electronic states", "method": {"name": "r²SCAN, with Löwdin's projections of the states", "program": "our DFT code", "known_error": "In our tests on 61 crystals, our DFT code and VASP agreed within 0.05 eV on a centre and 1 point on a share nine times in ten, but another choice of orbitals often changes a share by 10 to 60% of itself, and typically moves a centre by 0.1 eV, or by 0.3 for an early metal's d and 0.7 for a metal's p."}, "notes": ["Our DFT code projects the states on free atoms' orbitals, made orthogonal by Löwdin's method, and our own script averages over energy, so counts and shares are approximate.", "A shell's centre is the mean energy of the middle 80% of its filled states, over all its element's atoms, and its marks are the means around their 10% and 90% points. Its count includes its share of the bonds, so a formally empty shell has one too.", "In our tests against measurement (in arXiv:1505.05245 and arXiv:2007.11150), r²SCAN put the d states of Zn and Cd 1.6 to 3.2 eV too high.", "Energies are from the Fermi level, and states are counted down to −12 eV, or −17 for Sc 3d and Zn 3d. A shell may have gaps between its marks, so its centre is a mean and needn't be a level. Weight in a distant band can pull a mark far out, and the centre too.", "Densities of states are of both spins, and are converged to about 5%, except beside narrow peaks and in dips. Those at the Fermi level are averaged over about 0.1 eV, so beside a steep edge they take in its tail.", "The rest of the states lies in shells that aren't named, such as most elements' outer s, or in no orbital, as between the atoms. Most metals' empty p shells aren't projected on, so their neighbours' counts and shares take in part of that weight.", "The d shell of Sc is wide enough to take in part of the neighbours' states, so its weight in the filled states and at the Fermi level can be too high.", "These states are calculated without spin–orbit coupling, which would split Ir 5d."], "caution": "The crystal's structure or ground state is in some doubt; see the notes after the results.", "values": {"filled_shells": {"Sc 3d": {"electrons_per_atom": 2.1, "centre_eV": -1.94, "lower_mark_eV": -4.7, "upper_mark_eV": -0.3}, "Ir 5d": {"electrons_per_atom": 8.1, "centre_eV": -3.11, "lower_mark_eV": -4.3, "upper_mark_eV": -1.9}, "Zn 3d": {"electrons_per_atom": 9.9, "centre_eV": -7.27, "lower_mark_eV": -7.4, "upper_mark_eV": -7.1}}, "states_at_the_fermi_level_per_eV_per_atom": 0.65, "mean_states_per_eV_per_atom_in_ranges_from_the_fermi_level": {"−1.5 to 0 eV": 0.59, "−0.3 to 0 eV": 0.57, "0 to 0.3 eV": 0.73, "0 to 1.5 eV": 0.75}, "shares_at_the_fermi_level_percent": {"Sc 3d": 69, "Ir 5d": 8, "Zn 3d": 1, "the rest": 22}, "states_at_the_fermi_level_per_eV_per_atom_of_its_element": {"Sc 3d": 0.9, "Ir 5d": 0.4, "Zn 3d": 0.02}}, "structure": {"cell": {"a": 3.276, "c": 13.363}, "sites": [["Sc", "2g", 0, 0, 0.1179], ["Sc", "2g", 0, 0, 0.3727], ["Ir", "1c", 0.5, 0.5, 0], ["Zn", "1d", 0.5, 0.5, 0.5], ["Zn", "2h", 0.5, 0.5, 0.2471]], "relaxed_in": "r²SCAN", "starting_structure": "a guess, made by putting other elements into a known structure and scaling its cell"}, "ground_state": {"method": "r²SCAN", "program": "our DFT code", "energy_above_hull_meV_per_atom": 18, "magnetic_order": "ferromagnetic", "kind_of_order_is_decided_in_this_method": false}, "notes_on_the_results": {"notes": ["Within 1.5 eV of the Fermi level the density of states, per eV and atom and averaged over about 0.1 eV, is highest (1.32) at the upper end of that range. Within 1.5 eV of the Fermi level it is lowest (0.41) at +0.80 eV.", "The remaining notes are on the crystal's structure and ground state.", "Another structure of this formula, one from Alexandria in space group P4/mmm too but with its atoms arranged differently, lies 16 meV per atom below the crystal.", "The magnetic order is undecided, since the lowest states are too close to rank with confidence. DFT often gives a metal weak moments that the real one lacks, so this one's may not be real."]}, "run_times": {"this_property": ["Our DFT code, r²SCAN single point with density of states, 3 runs (8 atoms, 2,000-point k-mesh for the density of states, spin-polarised): from 39 s to 52 s (both of those: 363 k-points) on 16 vCPUs, summing to 2.2 min."]}}